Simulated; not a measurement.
{"formula": "Sc5Ni2Ge", "space_group": "I4/mcm", "property": "plasma frequency and Fermi velocity", "method": {"name": "r²SCAN", "program": "The DFT code and BoltzTraP2 26.3.1", "known_error": "In our tests on 28 metals, its plasma frequencies missed the measured ones by 13% in the median and were mostly too high, most of all in the magnets Fe and FeSn, at 1.7 and 2.6 times the measured."}, "notes": ["BoltzTraP2 interpolated the bands from 180 irreducible k-points. The sums over the Fermi surface are at 300 K, without spin–orbit coupling. The plasma frequency is Drude's, unscreened. All electrons are taken to have one mean free path λ, which isn't calculated. Correlations that make electrons heavier are left out."], "structure": {"cell": {"a": 7.024, "c": 12.133}, "sites": [["Sc", "4c", 0, 0, 0], ["Sc", "16l", 0.16, 0.66, 0.1427], ["Ni", "8h", 0.3716, 0.8716, 0], ["Ge", "4a", 0, 0, 0.25]], "relaxed_in": "r²SCAN", "starting_structure": "a calculated one from the Alexandria database"}, "values": {"plasma_frequency_eV": 2.01, "rms_fermi_velocity_1e5_m_per_s": 1.73, "resistivity_times_mean_free_path_1e-16_ohm_m2": 23.0, "lowest_plasma_frequency_eV": 1.83, "highest_plasma_frequency_eV": 2.33, "resistivity_times_mean_free_path_along_best_axis_1e-16_ohm_m2": 19.4, "resistivity_times_mean_free_path_along_worst_axis_1e-16_ohm_m2": 25.4}, "ground_state": {"method": "r²SCAN", "program": "dft", "energy_above_hull_meV_per_atom": 34, "magnetic_order": "none"}, "notes_on_the_results": {"notes": ["The plasma frequency is 1.83 eV in the ab plane and 2.33 along c, with a root mean square of 2.01. On their own k-mesh, these sums have 0.96 states per eV and atom at the Fermi level.", "The resistivity times λ is 25.4 × 10⁻¹⁶ Ω m² in the ab plane and 19.4 along c, with a harmonic mean of 23.0."]}, "run_times": {"this_property": ["r²SCAN single point with band energies, 5 runs (16 atoms, 144 k-points): from 10 s (bands at 30 k-points) to 41 s (bands at 320 k-points) on 16 vCPUs, summing to 2.0 min.", "BoltzTraP2, band interpolation and Boltzmann transport, 3 runs (16 atoms, 10 bands): from 4 s (30 irreducible k-points) to 4 s (180 irreducible k-points) on 4 vCPUs (AMD EPYC), summing to 12 s.", "Together these used 33 vCPU-minutes."]}}